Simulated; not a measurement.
{"formula": "Cu2ZrGa", "space_group": "Fm-3m", "property": "orbital make-up of the electronic states", "method": {"name": "r²SCAN, with Löwdin's projections of the states", "program": "our DFT code", "known_error": "In our tests on 61 crystals, our DFT code and VASP agreed within 0.05 eV on a centre and 1 point on a share nine times in ten, but another choice of orbitals often changes a share by 10 to 60% of itself, and typically moves a centre by 0.1 eV, or by 0.3 for an early metal's d and 0.7 for a metal's p."}, "notes": ["Our DFT code projects the states on free atoms' orbitals, made orthogonal by Löwdin's method, and our own script averages over energy, so counts and shares are approximate.", "A shell's centre is the mean energy of the middle 80% of its filled states, over all its element's atoms, and its marks are the means around their 10% and 90% points. Its count includes its share of the bonds, so a formally empty shell has one too.", "Energies are from the Fermi level, and states are counted down to −12 eV, or −17 for Zr 4d, Ga 4s and Ga 4p. A shell may have gaps between its marks, so its centre is a mean and needn't be a level. Weight in a distant band can pull a mark far out, and the centre too.", "Densities of states are of both spins, and are converged to about 5%, except beside narrow peaks and in dips. Those at the Fermi level are averaged over about 0.1 eV, so beside a steep edge they take in its tail.", "The rest of the states lies in shells that aren't named, such as most elements' outer s, or in no orbital, as between the atoms. Most metals' empty p shells aren't projected on, so their neighbours' counts and shares take in part of that weight."], "structure": {"cell": {"a": 6.18}, "sites": [["Cu", "8c", 0.25, 0.25, 0.25], ["Zr", "4a", 0, 0, 0], ["Ga", "4b", 0.5, 0.5, 0.5]], "relaxed_in": "r²SCAN", "starting_structure": "a calculated one from the Alexandria database"}, "values": {"filled_shells": {"Cu 3d": {"electrons_per_atom": 9.7, "centre_eV": -3.94, "lower_mark_eV": -4.8, "upper_mark_eV": -2.9}, "Zr 4d": {"electrons_per_atom": 3.4, "centre_eV": -3.03, "lower_mark_eV": -6.2, "upper_mark_eV": -0.7}, "Ga 4s": {"electrons_per_atom": 1.2, "centre_eV": -7.67, "lower_mark_eV": -9.3, "upper_mark_eV": -3.2}, "Ga 4p": {"electrons_per_atom": 2.8, "centre_eV": -3.62, "lower_mark_eV": -6.2, "upper_mark_eV": -1.2}}, "states_at_the_fermi_level_per_eV_per_atom": 0.28, "mean_states_per_eV_per_atom_in_ranges_from_the_fermi_level": {"−1.5 to 0 eV": 0.32, "−0.3 to 0 eV": 0.27, "0 to 0.3 eV": 0.33, "0 to 1.5 eV": 0.49}, "shares_at_the_fermi_level_percent": {"Zr 4d": 56, "Ga 4p": 16, "Cu 3d": 13, "Ga 4s": 1, "the rest": 13}, "states_at_the_fermi_level_per_eV_per_atom_of_its_element": {"Cu 3d": 0.075, "Zr 4d": 0.64, "Ga 4s": 0.01, "Ga 4p": 0.18}}, "ground_state": {"method": "r²SCAN", "program": "our DFT code", "energy_above_hull_meV_per_atom": 61, "magnetic_order": "none"}, "notes_on_the_results": {"notes": ["Within 1.5 eV of the Fermi level the density of states, per eV and atom and averaged over about 0.1 eV, is highest (1.19) at +1.45 eV. Within 1.5 eV of the Fermi level it is lowest (0.19) at −0.55 eV.", "The remaining notes are on the crystal's structure and ground state.", "Another structure of this formula, one from Alexandria in space group P6_3/mmc, lies 40 meV per atom below the crystal."]}, "run_times": {"this_property": ["Our DFT code, r²SCAN single point with density of states (4 atoms, 10×10×10 k-mesh, 18×18×18 k-mesh for the density of states): 22 s on 4 vCPUs (Intel Xeon)."]}}